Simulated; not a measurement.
{"formula": "RbLiWBr6", "space_group": "C2/c", "property": "magnetic ground state among collinear orders", "method": {"name": "r²SCAN+U+rVV10 (U = 3 eV on W)", "program": "dft", "known_error": "On oxides and halides with a U in our tests, it told rightly whether a magnet has a net moment or is an antiferromagnet in 158 of 184, missed measured ordered moments by 0.3 μB on average, and gave an order to 10 of 11 that really have none. Its competing phases and elements may have used any of our builds. Put on one zero, their energies agreed within 0.13 meV per atom in nine of ten, but about one magnetic run in fifty ended in another state."}, "notes": ["The moments are spins alone, and a site's is that within a sphere whose radius is about 0.4 of its atom's shortest bond. That holds only a third to three quarters of a 4d or 5d ion's spin.", "The values with spin–orbit coupling rest on a further run, with no atom moved and the spins started along c. All the others leave it out.", "The crystal's structure is within 0.1 Å of space group P-31c.", "The magnetic orders were compared without spin–orbit coupling, which is strong on W, and can change which is lowest.", "With a U, an order of the d orbitals can distort a crystal far more than it really does."], "caution": "Some of these results are doubtful; see the notes after them.", "values": {"magnetic_order": "antiferromagnetic", "kind_of_order_is_decided_in_this_method": false, "net_moment_μB_per_formula_unit": 0.0, "site_moments_μB": {"W": [1.41, -1.41]}, "with_spin_orbit": {"sizes_of_spin_moments_μB": {"W": 1.38}}, "without_it_on_the_same_k_points": {"sizes_of_spin_moments_μB": {"W": 1.4}}, "list_of_orders": [{"order": "spins opposed in 2/3 of the W–W pairs at 6.80 Å and none at 8.42 Å", "energy_meV_per_magnetic_atom": -0.2}, {"order": "spins opposed in 2/3 of the W–W pairs at 6.80 Å and all at 8.42 Å", "energy_meV_per_magnetic_atom": -0.2}, {"order": "spins opposed in 2/3 of the W–W pairs at 6.80 Å and half at 8.42 Å", "energy_meV_per_magnetic_atom": -0.2}, {"order": "the ground state's order (spins opposed in none of the W–W pairs at 6.80 Å and all at 8.42 Å)", "energy_meV_per_magnetic_atom": -0.1}, {"order": "parallel spins", "energy_meV_per_magnetic_atom": 0}]}, "structure": {"cell": {"a": 6.803, "b": 11.783, "c": 14.963, "beta": 90.37}, "sites": [["Rb", "4a", 0, 0, 0], ["Li", "4e", 0, 0.3339, 0.25], ["W", "4e", 0, 0.6679, 0.25], ["Br", "8f", 0.129, 0.4925, 0.8503], ["Br", "8f", 0.1728, 0.1884, 0.8497], ["Br", "8f", 0.192, 0.1779, 0.3479]], "relaxed_in": "r²SCAN+U+rVV10 (U = 3 eV on W)", "starting_structure": "a calculated one from the Alexandria database"}, "ground_state": {"method": "r²SCAN+U+rVV10", "program": "dft", "energy_above_hull_meV_per_atom": 51}, "notes_on_the_results": {"notes": ["By their coarse meshes of k-points, the list's energies can be several meV off.", "The lowest orders that were compared lie within 1 meV per magnetic atom of each other, so in this method the crystal would order only below about 10 K, if at all, unless other pairs of spins couple more strongly.", "The crystal's relaxation began in space group P-31c with 18 atoms in the primitive cell, and didn't keep that symmetry.", "The magnetic order is undecided, since the lowest states are too close to rank with confidence. One of them has a net moment of 2.0 μB per formula unit, and the values are for another. Spins are parallel out to 6.80 Å, and opposed in all of the W–W pairs at 8.42 Å and in all at 8.46 Å. The spins form alternating (001) layers, 7.5 Å apart. With its spins parallel, the net moment is 2.00 μB per formula unit, which counts the spin outside the spheres too.", "This is the lowest state found from ten collinear starts. The list's distances and energies, per W, are from rougher runs with fewer k-points, on the structure relaxed from parallel spins. With the full k-points, and relaxed only where that promised a gain, this state lies 0.1 meV per W below parallel spins. Relaxing this order promised next to no gain, so its structure is the one to which the parallel start relaxed. The order that is lowest in the list has no final run to set against this one, so the pattern of the opposed spins is in doubt. The gap depends on the order: in r²SCAN+U+rVV10 and on the same k-points, another state, with a net moment of 2.0 μB per formula unit, has a gap that is 0.05 eV narrower. In the rougher runs, an opposed order at −0.2 meV per W has a gap in r²SCAN+U+rVV10 that is 0.16 eV wider than parallel spins'. The list leaves out further states, from −0.1 up.", "The electrons with a U may settle in several states, and this is the lowest that a search found in this cell. The orbitals with a U have less symmetry than the starting structure, and the atoms were free to follow. A run that starts from free atoms' orbitals, with high parallel spins, ends instead in a metal. That lies 36 meV per atom above the lowest state that a search of the orbitals finds, with both on a starting guess that a learned potential had relaxed and DFT hadn't.", "The gap in r²SCAN+U+rVV10 may be too narrow, but a U on Mo or W can also open a gap in a crystal that is really a metal."]}}